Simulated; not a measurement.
{"formula": "NiTa2O6", "space_group": "P4_2/mnm", "property": "a magnetic insulator's quasiparticle gap, and each spin's band edges", "method": {"name": "spin-polarised G₀W₀, starting from the crystal as relaxed in r²SCAN+U (U = 2.4 eV on Ni)", "program": "VASP 6.6.1; our DFT code", "settings": {"start": "HSE06"}, "as_run": ["G₀W₀ from HSE06, by VASP, on its structure and magnetic order from r²SCAN+U, with the screening's full dependence on frequency and without spin–orbit coupling or phonons. The d orbitals of Ni are filled as in the ground state, but neither HSE06 nor G₀W₀ has a U.", "The shifts are those of like states in self-consistent r²SCAN+U, at the edges' k-points and others near them in energy. That run has a U of 4 eV, starts from the collinear filling of the d orbitals, and tries no other."], "by_quantity": ["band gap, least direct gap: G₀W₀ from HSE06", "band gap: G₀W₀ from HSE06 with spin–orbit coupling"], "spin_orbit_shift_from": {"band gap": "r²SCAN+U"}, "in_general": "One step of many-body perturbation theory corrects each spin's band edges, in the ground state's magnetic order. Multiplets and phonons are left out, as is spin–orbit coupling unless named. Against 15 magnets' measured, mostly optical gaps, G₀W₀ from r²SCAN missed by 0.35 eV on average. From HSE06 it was near for Mn²⁺, and otherwise 0.8–1.8 eV too wide. In one more, nearly gapless in r²SCAN, both were far too narrow. VASP calculates every self-energy. Our own scripts extrapolate its results in mesh and basis, carry the basis's effect from state to state by a fit, interpolate between k-points, and add spin–orbit shifts from r²SCAN+U, or else PBEsol+U.", "caveats": ["In tests on several magnets, a second GW code with other pseudopotentials gave gaps up to 0.6 eV wider or narrower, which the stated numerical error doesn't cover."]}, "notes": ["G₀W₀ from HSE06, by VASP, on its structure and magnetic order from r²SCAN+U, with the screening's full dependence on frequency and without spin–orbit coupling or phonons. The d orbitals of Ni are filled as in the ground state, but neither HSE06 nor G₀W₀ has a U."], "caution": "Some of these results are doubtful; see the notes after them.", "structure": {"cell": {"a": 4.73, "c": 9.114}, "sites": [["Ni", "2a", 0, 0, 0], ["Ta", "4e", 0, 0, 0.3314], ["O", "4f", 0.31, 0.31, 0], ["O", "8j", 0.2971, 0.2971, 0.3255]], "relaxed_in": "r²SCAN+U (U = 2.4 eV on Ni)", "starting_structure": "a measured one from the Crystallography Open Database"}, "values": {"band_gap_by_G₀W₀_from_HSE06_in_eV": 4.84, "least_direct_gap_within_one_spin_by_G₀W₀_from_HSE06_in_eV": 4.91, "splitting_of_the_conduction_edge_between_the_spins_by_G₀W₀_from_HSE06_in_eV": 0, "splitting_of_the_valence_edge_between_the_spins_by_G₀W₀_from_HSE06_in_eV": 0, "edges_in_opposite_spins_by_G₀W₀_from_HSE06": false, "band_gap_of_the_HSE06_run_from_which_G₀W₀_starts_in_eV": 4.37, "margin_from_the_conduction_edge_up_to_the_lowest_empty_d_level_by_G₀W₀_from_HSE06_in_eV": 0, "band_gap_by_G₀W₀_from_HSE06_with_spin–orbit_coupling_in_eV": 4.81, "splitting_of_the_conduction_edge_between_the_spins_by_G₀W₀_from_HSE06_with_spin–orbit_coupling_in_eV": 0, "margin_from_the_conduction_edge_up_to_the_lowest_empty_d_level_by_G₀W₀_from_HSE06_with_spin–orbit_coupling_in_eV": 0}, "notes_on_the_results": {"notes": ["Band gap by G₀W₀: 4.84 eV, indirect. The least direct gap is 4.91 eV. That is in the zone of the magnetic cell, which is twice as large as the crystal's primitive cell and folds its bands.", "By their charge within the atoms' spheres, at the nearest k-points that were calculated, the states at the top are 56% O p and 30% Ni d, and those at the bottom 73% Ta d. In these runs HSE06's own gap is 4.37 eV, and these two states lie 4.47 eV apart in it. The electrons' permittivity ε∞, in the RPA on HSE06's orbitals, is 4.3 on the finest mesh. The quasiparticles' weights Z are 0.77 at the top and 0.82 at the bottom.", "Convergence: meshes of 8 and 12 k-points, with the screening and the empty bands cut off at 100 eV, put the two edge states 4.72 eV apart. Extrapolating the mesh changes that by +0.01 eV, and extrapolating the basis by +0.10 eV. These steps are numerical, and only their sum is G₀W₀'s gap. The basis's effect was found by G₀W₀ from r²SCAN+U on a coarse mesh, in the chemical cell with parallel spins, with cutoffs of up to 390 eV, and carried to these states by a fit on their orbitals. The gap's numerical error is about ±0.20 eV, mostly from the basis.", "With spin–orbit coupling and the spins along c, the gap is 4.81 eV. The shifts are those of like states in self-consistent r²SCAN+U, at the edges' k-points and others near them in energy. That run has a U of 4 eV, starts from the collinear filling of the d orbitals, and tries no other."], "on_the_method": {"caveats": ["Its least direct gap is in the zone of its magnetic cell, which is larger than the crystal's primitive cell and folds its bands, so an indirect gap can appear direct.", "The gap's numerical error is about ±0.20 eV, mostly from the basis."], "uncertainty_of_the_calculation": {"band gap": "0.2 eV"}}}, "run_times": {"this_calculation": ["Our DFT code, r²SCAN+U single point with band energies (36 atoms, 96 k-points, bands at 3 k-points, spin-polarised): 33 s on 16 vCPUs (AMD EPYC)."]}}